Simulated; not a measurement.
{"formula": "Na4Zr3S8", "space_group": "R-3m", "property": "refractive index and optical absorption", "method": {"name": "r²SCAN by independent particles, moved to HSE06's gap, without excitons, local fields, phonons or spin–orbit coupling", "program": "dft", "known_error": "In our tests on 54 crystals with direct gaps over 1.2 eV, it missed the refractive index measured below the gap by 3% on average, while Abbe numbers were about a quarter too high, and absorption near the edge was often only half the measured."}, "notes": ["The onsets share the error of HSE06's gap. In our tests on 150 semiconductors to which it gave 1 to 4 eV, HSE06 missed the measured gap by 0.3 eV on average, and was up to about 1 eV too narrow in ionic ones.", "The remaining notes are on the crystal's structure and ground state.", "The gap in r²SCAN is typically 20 to 30% too narrow, by our tests."], "caution": "Some of these results are doubtful; see the notes after them.", "values": {"refractive_index_at_long_wavelengths": 2.41, "electronic_permittivity": 5.82, "refractive_index_at_589_nm": 2.82, "refractive_index_at_589_nm_by_polarisation": {"across c": 3.01, "along c": 2.41}, "birefringence_at_long_wavelengths": 0.251, "birefringence_at_589_nm": 0.602, "abbe_number": null, "onset_of_direct_absorption_at_1_per_μm_eV": 2.09, "onset_above_band_gap_eV": 0.02, "onset_of_direct_absorption_at_10_per_μm_eV": 3.02, "direct_absorption_at_589_nm_per_μm": 1.5, "efficiency_of_an_ideal_solar_cell_0.5_μm_thick_by_direct_absorption_percent": 20.4}, "structure": {"cell": {"a": 7.585, "c": 21.28}, "sites": [["Na", "3a", 0, 0, 0], ["Na", "3b", 0, 0, 0.5], ["Na", "6c", 0, 0, 0.3593], ["Zr", "9d", 0.5, 0, 0.5], ["S", "6c", 0, 0, 0.2333], ["S", "18h", 0.1559, 0.8441, 0.0984]], "relaxed_in": "r²SCAN", "starting_structure": "a calculated one from the Alexandria database"}, "ground_state": {"method": "r²SCAN", "program": "dft", "energy_above_hull_meV_per_atom": 59, "magnetic_order": "none"}, "notes_on_the_results": {"notes": ["Every transition is moved up by 0.55 eV, which makes the least direct gap 2.06 eV, as in HSE06. That is also its band gap.", "The transition across r²SCAN's least direct gap, at Γ, is weak: its Kane energy 2|p|²/m is 0.38 eV, as a mean over polarisations (0.57 across c and 0.01 along c). Several states lie at each end, and the Kane energy is summed over those at one end. The first transition at that point whose mean Kane energy is 1 eV or more lies 0.83 eV higher.", "Some polarisation reaches 1 per μm at 2.08 eV, and at 2.76 eV all of them do, a spread of 0.68 eV. By axis, it is first reached at 2.08 eV across c and 2.76 eV along c.", "Up to 9 eV, the mean ε₂, smoothed by 0.1 eV, has peaks of 1.5 at 2.4 eV, 9.1 at 3.7 eV and 7.2 at 6.7 eV.", "Light of 589 nm lies above the direct gap, so the index there is the real part of a complex one, which we haven't tested and which can change fast with the wavelength. The mean index rises by 0.0045 from 656 to 486 nm, for an Abbe number of 409.0, which doesn't count, since the crystal absorbs at or near those wavelengths.", "Sunlight (AM1.5G) offers 13.2 mA/cm² above the band gap of 2.06 eV, of which a film 500 nm thick on a mirror, with no reflection at its front, absorbs 12.6. With only the radiative loss of a perfect absorber with that gap, a film's efficiency would be 20.4%."]}, "run_times": {"this_property": ["HSE06 single point with band energies (15 atoms, 3×3×3 k-mesh, bands at 3 k-points): 19 s on 16 vCPUs (Intel Xeon).", "r²SCAN single point with independent-particle optics (15 atoms, 4×4×4 k-mesh, 141 bands, k·p interpolation between the k-points): 86 s on 4 vCPUs (Intel Xeon).", "r²SCAN single point with independent-particle optics (15 atoms, 4×4×4 k-mesh, 1 k-point for the optics, 41 empty bands): 33 s on 4 vCPUs (Intel Xeon).", "Together these used 13 vCPU-minutes."]}}